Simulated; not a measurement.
{"formula": "Bi2CuZrS5", "space_group": "Cmc2_1", "property": "electric field gradients and quadrupole couplings", "method": {"name": "r²SCAN+rVV10", "program": "dft", "known_error": "In our tests on 74 crystals, 83 quadrupole couplings of various elements lay typically 10% from the measured ones, and within 25% four times in five, though small ones can be far off."}, "notes": ["The gradients are for atoms at rest. Vzz is the tensor's principal value of largest size. A coupling is the size of eQVzz/h, for the isotope's tabulated quadrupole moment Q (Stone, IAEA, INDC(NDS)-0833, 2021, and for Bi arXiv:2503.19488). A site's number counts its element's sites in the structure's order. The gradients are calculated with harder PAW data than usual, which can change the gradients at elements other than Bi by about a tenth.", "Spin–orbit coupling is left out, which can move the gradients at and beside Bi. In our tests it moved some heavy elements' by next to nothing, and Bi's in Bi₂Se₃ by over half."], "caution": "Some of these results are doubtful; see the notes after them.", "values": {"sites": {"Bi1": {"Vzz_1e21_V_per_m2": 43.1, "asymmetry": 0.69, "Vzz_axis": "towards a neighbouring S", "isotope": "209Bi", "quadrupole_coupling_size_MHz": 440, "highest_NQR_line_MHz": 70.4}, "Bi2": {"Vzz_1e21_V_per_m2": -15.6, "asymmetry": 0.89, "Vzz_axis": "at 78° to its shortest bond (to S)", "isotope": "209Bi", "quadrupole_coupling_size_MHz": 159, "highest_NQR_line_MHz": 24.8}, "Cu": {"Vzz_1e21_V_per_m2": 4.35, "asymmetry": 0.24, "isotope": "63Cu", "quadrupole_coupling_size_MHz": 23.1, "highest_NQR_line_MHz": 11.7}, "Zr": {"Vzz_1e21_V_per_m2": 1.62, "asymmetry": 0.49, "isotope": "91Zr", "quadrupole_coupling_size_MHz": 6.89, "highest_NQR_line_MHz": 1.98}, "S1": {"Vzz_1e21_V_per_m2": -3.87, "asymmetry": 0.39, "isotope": "33S", "quadrupole_coupling_size_MHz": 6.5, "highest_NQR_line_MHz": 3.33}, "S2": {"Vzz_1e21_V_per_m2": 3.77, "asymmetry": 0.12, "isotope": "33S", "quadrupole_coupling_size_MHz": 6.32, "highest_NQR_line_MHz": 3.17}, "S3": {"Vzz_1e21_V_per_m2": 4.47, "asymmetry": 0.14, "isotope": "33S", "quadrupole_coupling_size_MHz": 7.5, "highest_NQR_line_MHz": 3.76}, "S4": {"Vzz_1e21_V_per_m2": -9.53, "asymmetry": 0.35, "isotope": "33S", "quadrupole_coupling_size_MHz": 16.0, "highest_NQR_line_MHz": 8.16}, "S5": {"Vzz_1e21_V_per_m2": -7.06, "asymmetry": 0.26, "isotope": "33S", "quadrupole_coupling_size_MHz": 11.8, "highest_NQR_line_MHz": 5.99}}}, "structure": {"cell": {"a": 3.686, "b": 16.556, "c": 12.742}, "sites": [["Bi", "4a", 0, 0.1124, 0], ["Bi", "4a", 0, 0.1222, 0.3387], ["Cu", "4a", 0, 0.4376, 0.2126], ["Zr", "4a", 0, 0.1869, 0.6339], ["S", "4a", 0, 0.0395, 0.6095], ["S", "4a", 0, 0.2812, 0.9924], ["S", "4a", 0, 0.3069, 0.2711], ["S", "4a", 0, 0.3527, 0.6531], ["S", "4a", 0, 0.4919, 0.8663]], "relaxed_in": "r²SCAN+rVV10", "starting_structure": "a calculated one from the Alexandria database"}, "ground_state": {"method": "r²SCAN+rVV10", "program": "dft", "energy_above_hull_meV_per_atom": 65, "magnetic_order": "none"}, "notes_on_the_results": {"notes": ["By Löwdin's projections, Bi1's p orbital along the axis of Vzz holds 0.67 electrons, and the two across it 0.82 each on average; Bi2's p orbital along the axis of Vzz holds 0.84 electrons, and the two across it 0.73 each on average. These counts move charge from anions to cations, so they compare only between sites with like neighbours, and to about 0.03 electron. In our tests an imbalance of under 0.2 electron followed the gradient poorly.", "At Cu, Zr, S1, S2, S3, S4 and S5, a coarser mesh of k-points may change the gradient by up to a quarter, or by 0.04 × 10²¹ V/m² where it is small.", "Where the asymmetry is near 1, Vzz's sign and axis say little."]}, "run_times": {"this_property": ["r²SCAN+rVV10 single point with electric field gradients, 2 runs (18 atoms, 800 eV cutoff): 83 s (240 k-points) and 2.7 min (480 k-points) on 16 vCPUs (AMD EPYC).", "r²SCAN+rVV10 single point (18 atoms, 240 k-points): 42 s on 16 vCPUs (AMD EPYC).", "Together these used 77 vCPU-minutes."]}}